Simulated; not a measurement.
{"formula": "Zn2Ge2As3P", "space_group": "C2", "property": "point defect", "of": {"defect": "Al on Ge's site"}, "method": {"name": "r²SCAN supercell at one k-point, searched from several starting structures in PBEsol, corrected for its size, and set against HSE06's band edges", "program": "VASP 6.6.1, with our DFT code for the band edges and the permittivity, and pydefect 0.10.1 for the correction", "known_error": "Twenty-four acceptors' levels were 0.26 eV from measured ones on average, and mostly too deep; formation energies were 0.5 eV off for Schottky and Frenkel pairs, nearly all in halides, and a like calculation of neutral oxygen vacancies was 0.8 eV off."}, "notes": ["Charges from +1 to −1 were calculated, in a supercell of 48 atoms whose images lie 10.5 Å apart. There, at one mean-value k-point, away from Γ, VASP relaxed six defect structures with PBEsol, and then, with r²SCAN, the best at each charge that the defect held. A relaxation stops, often at its first step in the second functional, once it is predicted to gain under 4 meV more in the first or 8 meV in the second, and that gain is counted. One that runs out of steps may have up to 50 meV left. The size correction (after Kumagai and Oba) uses a static permittivity of 14.0 to 14.5 by axis.", "Only the nearest neighbours are listed, so longer bonds may be left out."], "structure": {"cell": {"a": 12.393, "b": 5.625, "c": 5.605, "beta": 116.63}, "sites": [["Zn", "4c", 0.1208, 0, 0.8612], ["Ge", "4c", 0.1236, 0.4862, 0.3786], ["As", "2a", 0, 0.7392, 0], ["As", "4c", 0.2499, 0.2404, 0.2488], ["P", "2b", 0, 0.2484, 0.5]], "relaxed_in": "r²SCAN", "starting_structure": "a calculated one from the Open Quantum Materials Database"}, "values": {"host_band_gap_eV": 1.35, "stable_charges": [0, -1], "transition_levels": [{"charges": "0/-1", "above_valence_band_eV": 0.02, "below_conduction_band_eV": 1.33, "kind": "shallow acceptor"}], "formation_energy_with_fermi_level_at_valence_band_top_eV": {"0": 0.57, "-1": 0.59}, "formation_energy_with_fermi_level_in_mid_gap_eV": -0.09, "growth_for_these_energies": {"favours_the_defect": "most", "chemical_potentials_from_elements_at_0_K_eV": {"Al": -1.09, "Ge": -0.17}, "in_equilibrium_with": ["solid ZnGeAs₂ from the Materials Project", "solid AlP from the Materials Project", "solid ZnP₂ from the Materials Project", "solid Zn₃P₂ from the Materials Project"]}}, "ground_state": {"method": "r²SCAN", "program": "our DFT code", "energy_above_hull_meV_per_atom": 3, "magnetic_order": "none"}, "notes_on_the_results": {"notes": ["Aligned by the mean electrostatic potential, HSE06's valence-band top lies 0.21 eV below r²SCAN's, and its conduction-band bottom 0.23 eV above r²SCAN's, whose gap is 0.92 eV with the supercell's settings. Unless it is said below, a deep level stays put while those edges move, so its depth changes by that edge's shift.", "The level (0/−1) is shallow: no deeper state of its hole was found by a search that began in PBEsol, and a hydrogen-like model with a calculated band mass of 0.24 free-electron masses binds it by roughly 0.016 eV.", "At a charge of −1, it has 1 P at 2.35 Å and 3 As at 2.43 Å, where Ge had 1 P at 2.35 Å and 3 As at 2.44 Å.", "These energies put the crystal 3 meV per atom above its competing phases of other formulas, which is within the functional's error, so it is taken as level with them, which narrows the chemical potentials' range or fixes them.", "With the Fermi level less than 0.76 eV below the conduction-band bottom its energy is below zero, so it would form until it had pushed the Fermi level back.", "The remaining notes are on the crystal's structure and ground state.", "At its size, the gap in r²SCAN is typically 20 to 40% too narrow, by our tests, and can be under half the real one."]}, "run_times": {"this_property": ["Our DFT code, r²SCAN single point (8 atoms, 48 k-points): 7 s on 4 vCPUs (AMD EPYC).", "Our DFT code, HSE06 single point with band energies (8 atoms, 5×5×5 k-mesh, bands at 3 k-points): 2.2 min on 16 vCPUs (AMD EPYC).", "Our DFT code, r²SCAN single point with band energies (8 atoms, 5×5×5 k-mesh, bands at 4 k-points): 10 s on 4 vCPUs (AMD EPYC).", "Our DFT code, r²SCAN DFPT Γ-point phonons, permittivity and Born charges with their ground state (8 atoms, 128 k-points, 432-point k-mesh for the density and further k-points of its own for the field's response): 2.5 min on 16 vCPUs (AMD EPYC).", "pydefect, finite-size charge corrections, 5 runs: 2 to 3 s each on 4 vCPUs (AMD EPYC), summing to 11 s.", "Its runs, timed or not, include those on the perfect crystal, and any on an element, but not those behind its hull of competing phases."]}}